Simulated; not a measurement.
{"material": "amorphous La₀.₈Si₀.₂O₁.₆ on monolayer WS₂", "family": "amorphous insulators on monolayer channels", "design": {"channel": "WS2", "host": "La", "guest": "Si", "share": 0.2, "nitrogen": 0}, "what": "one periodic stack of amorphous La₀.₈Si₀.₂O₁.₆ and monolayer WS₂, with two interfaces", "formula": "La32W12H8O68S24Si8", "method": "A stack is periodic, with one perfect trigonal prismatic sheet of 12 formula units between the two faces of a film of the insulator. The film was melted and quenched alone by the learned potential PET-MAD, with every mass set to 25 u, and four hydrogens on each face, which extra anions balance (two H₂O in an oxide). Restraints kept it within 21 Å, the anions apart, and each hydrogen on an anion near its face. That potential, with D3's dispersion, laid the sheet on the film and set the stack's height. Then r²SCAN+rVV10 relaxed its atoms for up to about eight steps at Γ, and r²SCAN at one other k-point lined up the sheet and the film's middle by the potentials at their atoms. The insulator's edges are medians over 6 cells of the glass alone, which PET-MAD quenched and r²SCAN relaxed. They are from PBE0 with 1/ε∞ of exact exchange, in one snapshot of PET-MAD's zero-point and 300 K vibrations. The sheet is cut from the 2H crystal, as r²SCAN+rVV10 relaxes that. Its edges are the free sheet's in HSE06, each moved as spin–orbit coupling moves r²SCAN's. The code is our DFT code, but for the crystal, the spin–orbit shifts and the glass's ε∞, which are VASP's.", "check_against_measurements": {"summary": "This method failed its check, against 20 barriers for holes by photoemission on MoS₂ and WS₂ of one or more layers. A change of insulator was 1.31 eV off (root mean square), where 0.5 was allowed and predicting no change gives 1.28. The values were 1.0 eV off, and the worst, one each of TiO₂ and ZnO, 2.5 eV. Three changes of channel on silica were 0.95 eV off, against 0.57. Six conduction edges by internal photoemission were from 0.4 eV too low to 1.4 eV too high. These figures are from before hydrogen was tethered to the anions in the melt. The channel's gap, which the barrier for electrons subtracts, is unchecked, as are the density, the permittivity and the bonds.", "properties": {}}, "caveats": ["The barriers rest on the dipoles of the film's faces, which the potential and the assumed amount of hydrogen set, and the standard errors leave that out. The potential feels no long-range field, and nothing keeps a film unpolarised. So a stack's barriers are for the film's middle, between faces whose own can differ by 2 eV. An insulator that is grown on a sheet may meet it quite differently, and its screening of the sheet's gap isn't included.", "A stack has a gap if r²SCAN gives it over 0.3 eV at its one k-point. The others are averaged in, and the mean is unsound if they are the majority.", "By our own rule, a cell is partly crystallised if its cations' strongest Bragg peak is over half a perfect crystal's. Glassy ones have 0.15 to 0.4 of it, and some lie between.", "The hybrid's gaps of these glasses can miss those of real films by about 2 eV either way. Silica's is 9.9 eV against a measured 8.9 (Afanas'ev and Stesmans, 2000).", "The quick quench leaves defects in some films, such as molecules of water, or silicon with under four anions."], "this_stack": {"electron_barrier_ev": 3.154, "hole_barrier_ev": 0.591, "r2scan_gap_at_one_k_point_ev": 1.529}, "mean_of_all_stacks": {"electron_barrier_ev": 3.402, "hole_barrier_ev": 0.341, "percent_with_a_gap": 100.0}, "partly_crystallised": false, "strongest_bragg_peak_of_the_cations": 0.288, "closest_pair_across_without_hydrogen": {"atoms": "S–O", "angstrom": 2.71}, "hydrogens_on_no_anion": 0, "oxygens_with_two_or_more_hydrogens": 0, "silicons_with_under_four_anions": 0, "quench_ps": 15.3, "structure_from_learned_potential": {"lattice_angstrom": [[10.97, 0.0, 0.0], [-5.485, 9.5, 0.0], [0.0, 0.0, 23.715]], "sites_fractional": [["W", 0.1782, 0.6665, 0.0608], ["S", 0.8475, 0.3322, 0.994], ["S", 0.8445, 0.3365, 0.127], ["W", 0.3448, 0.0005, 0.0608], ["S", 0.0148, 0.6693, 0.9933], ["S", 0.0085, 0.6653, 0.1245], ["W", 0.1787, 0.1661, 0.062], ["S", 0.8463, 0.8357, 0.9948], ["S", 0.8449, 0.8327, 0.1261], ["W", 0.3448, 0.4999, 0.0628], ["S", 0.0128, 0.1677, 0.9962], ["S", 0.0131, 0.1674, 0.1287], ["W", 0.5133, 0.8328, 0.0617], ["S", 0.1796, 0.5, 0.9961], ["S", 0.1791, 0.5029, 0.1285], ["W", 0.5124, 0.3339, 0.0596], ["S", 0.1795, 0.0019, 0.9947], ["S", 0.1784, 0.9988, 0.1274], ["W", 0.6788, 0.6676, 0.06], ["S", 0.3428, 0.3328, 0.996], ["S", 0.3477, 0.3331, 0.1271], ["W", 0.8466, 0.001, 0.0619], ["S", 0.5088, 0.6643, 0.9965], ["S", 0.5141, 0.6666, 0.1275], ["W", 0.6808, 0.1684, 0.061], ["S", 0.3469, 0.8335, 0.9959], ["S", 0.3471, 0.8346, 0.1258], ["W", 0.8466, 0.5, 0.0582], ["S", 0.5133, 0.1657, 0.9953], ["S", 0.5124, 0.1686, 0.125], ["W", 0.0124, 0.8344, 0.0601], ["S", 0.6782, 0.5008, 0.993], ["S", 0.6818, 0.5011, 0.1238], ["W", 0.0126, 0.3345, 0.0622], ["S", 0.6801, 0.0011, 0.9966], ["S", 0.6785, 0.0005, 0.1278], ["La", 0.8197, 0.3298, 0.372], ["O", 0.9772, 0.7448, 0.7362], ["O", 0.6466, 0.8079, 0.8966], ["O", 0.0912, 0.5526, 0.744], ["La", 0.277, 0.5585, 0.6856], ["O", 0.3132, 0.504, 0.5932], ["O", 0.7036, 0.2701, 0.8335], ["O", 0.4761, 0.5943, 0.488], ["Si", 0.3974, 0.2623, 0.3554], ["La", 0.2028, 0.2672, 0.5855], ["O", 0.649, 0.9526, 0.8012], ["La", 0.4873, 0.6868, 0.8202], ["La", 0.9259, 0.3453, 0.8026], ["Si", 0.945, 0.2738, 0.6534], ["O", 0.318, 0.2447, 0.2953], ["La", 0.4838, 0.5721, 0.2951], ["La", 0.0921, 0.9873, 0.7139], ["O", 0.4263, 0.1983, 0.872], ["La", 0.8379, 0.4457, 0.5318], ["La", 0.2216, 0.8976, 0.5638], ["O", 0.9159, 0.5443, 0.8436], ["O", 0.4068, 0.7092, 0.2601], ["O", 0.4987, 0.9338, 0.6407], ["O", 0.8625, 0.9313, 0.7345], ["La", 0.6855, 0.985, 0.7057], ["La", 0.1692, 0.6146, 0.2933], ["O", 0.3283, 0.8562, 0.3362], ["O", 0.4377, 0.4736, 0.875], ["La", 0.6723, 0.4567, 0.8521], ["O", 0.7172, 0.5815, 0.5248], ["La", 0.8872, 0.833, 0.545], ["La", 0.8533, 0.9399, 0.8364], ["O", 0.3346, 0.7101, 0.4443], ["O", 0.3429, 0.105, 0.3782], ["La", 0.0766, 0.2135, 0.2984], ["O", 0.7332, 0.5188, 0.6489], ["La", 0.149, 0.071, 0.4432], ["O", 0.404, 0.3859, 0.6716], ["La", 0.2221, 0.2221, 0.8474], ["La", 0.5429, 0.9479, 0.2764], ["O", 0.8384, 0.2533, 0.479], ["O", 0.3227, 0.4467, 0.7714], ["O", 0.0112, 0.8422, 0.6283], ["O", 0.2247, 0.9184, 0.4616], ["La", 0.9871, 0.6197, 0.6596], ["O", 0.8608, 0.127, 0.6173], ["O", 0.1018, 0.2874, 0.4947], ["La", 0.2256, 0.4614, 0.423], ["La", 0.2204, 0.969, 0.292], ["Si", 0.5204, 0.2117, 0.5334], ["Si", 0.9443, 0.1955, 0.4669], ["O", 0.5486, 0.7038, 0.3903], ["La", 0.105, 0.7344, 0.81], ["La", 0.4495, 0.9832, 0.4205], ["Si", 0.3564, 0.902, 0.6764], ["La", 0.5965, 0.3293, 0.2431], ["Si", 0.4897, 0.7255, 0.4515], ["O", 0.8567, 0.2492, 0.7112], ["O", 0.6477, 0.0819, 0.3587], ["O", 0.9781, 0.2113, 0.3977], ["O", 0.5593, 0.4208, 0.7588], ["La", 0.5451, 0.5694, 0.5859], ["O", 0.7511, 0.6744, 0.3405], ["O", 0.3564, 0.3398, 0.4045], ["O", 0.1268, 0.0429, 0.5403], ["O", 0.9573, 0.3408, 0.2771], ["O", 0.341, 0.7924, 0.8574], ["O", 0.0242, 0.6782, 0.5347], ["O", 0.1016, 0.2973, 0.6684], ["O", 0.0516, 0.0257, 0.347], ["O", 0.0649, 0.5118, 0.3848], ["O", 0.4524, 0.0835, 0.2514], ["Si", 0.8666, 0.6579, 0.3033], ["Si", 0.396, 0.368, 0.7399], ["O", 0.6856, 0.8131, 0.5897], ["O", 0.8296, 0.5001, 0.4323], ["O", 0.7955, 0.9739, 0.2851], ["O", 0.5787, 0.2868, 0.4735], ["O", 0.4591, 0.0426, 0.5248], ["O", 0.8848, 0.7528, 0.2455], ["La", 0.6639, 0.0084, 0.5575], ["O", 0.9279, 0.8325, 0.4434], ["O", 0.5961, 0.8858, 0.4696], ["O", 0.8212, 0.4956, 0.2893], ["O", 0.0029, 0.1933, 0.8405], ["O", 0.0903, 0.9727, 0.8192], ["La", 0.5042, 0.0559, 0.8146], ["O", 0.2384, 0.4468, 0.323], ["O", 0.4265, 0.268, 0.5653], ["La", 0.806, 0.9066, 0.3855], ["O", 0.566, 0.3531, 0.346], ["O", 0.301, 0.2019, 0.7563], ["O", 0.7121, 0.6853, 0.8141], ["O", 0.5282, 0.7056, 0.7177], ["La", 0.055, 0.7018, 0.4295], ["O", 0.3169, 0.0228, 0.658], ["O", 0.3365, 0.8665, 0.7434], ["O", 0.5378, 0.4802, 0.2264], ["O", 0.5735, 0.1243, 0.727], ["O", 0.8796, 0.0335, 0.4849], ["O", 0.2372, 0.7536, 0.6448], ["O", 0.0242, 0.7322, 0.331], ["O", 0.1564, 0.7767, 0.229], ["O", 0.9637, 0.4084, 0.6172], ["La", 0.6285, 0.5167, 0.4332], ["La", 0.7289, 0.6773, 0.7189], ["La", 0.5593, 0.2696, 0.6677], ["O", 0.65, 0.2443, 0.578], ["H", 0.9506, 0.749, 0.2194], ["H", 0.9115, 0.3383, 0.2422], ["H", 0.8201, 0.9153, 0.2627], ["H", 0.2191, 0.7981, 0.1974], ["H", 0.4366, 0.1854, 0.9117], ["H", 0.6242, 0.87, 0.917], ["H", 0.337, 0.7877, 0.8981], ["H", 0.4459, 0.4932, 0.9149]]}, "structure_after_r2scan": {"lattice_angstrom": [[10.97, 0.0, 0.0], [-5.485, 9.5, 0.0], [0.0, 0.0, 23.715]], "sites_fractional": [["W", 0.1957, 0.6596, 0.0601], ["S", 0.8642, 0.3251, 0.9925], ["S", 0.8634, 0.3296, 0.1259], ["W", 0.3623, 0.9938, 0.0604], ["S", 0.0318, 0.6613, 0.9922], ["S", 0.0257, 0.6567, 0.1242], ["W", 0.1954, 0.159, 0.0604], ["S", 0.8618, 0.8272, 0.9929], ["S", 0.8622, 0.8277, 0.1251], ["W", 0.363, 0.4932, 0.0623], ["S", 0.0303, 0.1607, 0.9939], ["S", 0.0292, 0.16, 0.1266], ["W", 0.531, 0.8265, 0.0608], ["S", 0.1979, 0.4935, 0.9945], ["S", 0.1949, 0.4938, 0.1276], ["W", 0.5289, 0.327, 0.0597], ["S", 0.1963, 0.9934, 0.9935], ["S", 0.1943, 0.9919, 0.1265], ["W", 0.6951, 0.6604, 0.0598], ["S", 0.3606, 0.3265, 0.9951], ["S", 0.3619, 0.3241, 0.1272], ["W", 0.8628, 0.9939, 0.0597], ["S", 0.5268, 0.6586, 0.9953], ["S", 0.5314, 0.6605, 0.1279], ["W", 0.6982, 0.1618, 0.0602], ["S", 0.3644, 0.8273, 0.9951], ["S", 0.3641, 0.8271, 0.1258], ["W", 0.8634, 0.4929, 0.0573], ["S", 0.5304, 0.1594, 0.9944], ["S", 0.5308, 0.1613, 0.1254], ["W", 0.0286, 0.8261, 0.0592], ["S", 0.6942, 0.4934, 0.9926], ["S", 0.6993, 0.4941, 0.1245], ["W", 0.0299, 0.3272, 0.0603], ["S", 0.6962, 0.995, 0.9949], ["S", 0.6974, 0.9947, 0.1271], ["La", 0.8236, 0.3311, 0.3737], ["O", 0.9637, 0.7436, 0.7379], ["O", 0.6353, 0.8148, 0.9005], ["O", 0.0794, 0.5516, 0.7468], ["La", 0.2642, 0.5549, 0.6849], ["O", 0.2999, 0.5005, 0.5922], ["O", 0.6904, 0.2692, 0.836], ["O", 0.4821, 0.6061, 0.4862], ["Si", 0.3909, 0.2714, 0.3557], ["La", 0.1932, 0.262, 0.5887], ["O", 0.6343, 0.9505, 0.8036], ["La", 0.476, 0.6873, 0.8192], ["La", 0.9134, 0.3441, 0.8043], ["Si", 0.9369, 0.27, 0.6553], ["O", 0.3112, 0.2472, 0.2945], ["La", 0.4912, 0.5804, 0.2936], ["La", 0.0794, 0.9849, 0.7125], ["O", 0.4107, 0.1963, 0.875], ["La", 0.8355, 0.4407, 0.5337], ["La", 0.2119, 0.8932, 0.5643], ["O", 0.905, 0.5459, 0.8472], ["O", 0.4156, 0.7206, 0.2582], ["O", 0.489, 0.9363, 0.6409], ["O", 0.8506, 0.9312, 0.7352], ["La", 0.6728, 0.9844, 0.7074], ["La", 0.1804, 0.6263, 0.2974], ["O", 0.33, 0.8648, 0.3361], ["O", 0.4246, 0.4763, 0.8772], ["La", 0.6612, 0.4584, 0.851], ["O", 0.707, 0.5661, 0.5294], ["La", 0.8767, 0.8272, 0.5441], ["La", 0.8446, 0.9389, 0.8356], ["O", 0.3463, 0.7273, 0.4436], ["O", 0.351, 0.1161, 0.3765], ["La", 0.0784, 0.2284, 0.3058], ["O", 0.7249, 0.5134, 0.6525], ["La", 0.1643, 0.0953, 0.4476], ["O", 0.3972, 0.3902, 0.6707], ["La", 0.213, 0.2247, 0.8436], ["La", 0.5444, 0.9566, 0.2785], ["O", 0.8267, 0.2317, 0.4849], ["O", 0.3107, 0.4422, 0.7713], ["O", 0.9965, 0.8356, 0.629], ["O", 0.2146, 0.9223, 0.4601], ["La", 0.9749, 0.6157, 0.6624], ["O", 0.8495, 0.1253, 0.6183], ["O", 0.1003, 0.2898, 0.4967], ["La", 0.2289, 0.4758, 0.4286], ["La", 0.2177, 0.9736, 0.295], ["Si", 0.5122, 0.2098, 0.5328], ["Si", 0.9451, 0.1939, 0.4672], ["O", 0.5524, 0.7108, 0.3874], ["La", 0.0953, 0.7336, 0.8099], ["La", 0.449, 0.9926, 0.4228], ["Si", 0.3457, 0.9013, 0.677], ["La", 0.5829, 0.3269, 0.2453], ["Si", 0.4997, 0.7387, 0.4489], ["O", 0.8464, 0.2493, 0.7122], ["O", 0.6442, 0.0951, 0.3579], ["O", 0.9804, 0.2297, 0.3985], ["O", 0.5488, 0.421, 0.7592], ["La", 0.5346, 0.5668, 0.5853], ["O", 0.7481, 0.6798, 0.3269], ["O", 0.3363, 0.3337, 0.4061], ["O", 0.1185, 0.0397, 0.5429], ["O", 0.9701, 0.359, 0.2772], ["O", 0.33, 0.7937, 0.8585], ["O", 0.0158, 0.6786, 0.5331], ["O", 0.0904, 0.2862, 0.6719], ["O", 0.0546, 0.0308, 0.3541], ["O", 0.0711, 0.5266, 0.388], ["O", 0.4452, 0.0837, 0.2474], ["Si", 0.8649, 0.6544, 0.2958], ["Si", 0.3867, 0.3673, 0.7387], ["O", 0.6774, 0.8103, 0.5894], ["O", 0.8261, 0.4892, 0.4354], ["O", 0.8034, 0.9928, 0.2834], ["O", 0.5654, 0.2779, 0.4715], ["O", 0.4495, 0.0387, 0.5259], ["O", 0.8974, 0.738, 0.2341], ["La", 0.6536, 0.0078, 0.5589], ["O", 0.8593, 0.7713, 0.4416], ["O", 0.6107, 0.8985, 0.4668], ["O", 0.8154, 0.4873, 0.2869], ["O", 0.9917, 0.1937, 0.8436], ["O", 0.0808, 0.9762, 0.8198], ["La", 0.4892, 0.0559, 0.8151], ["O", 0.2509, 0.464, 0.3269], ["O", 0.4151, 0.2632, 0.5644], ["La", 0.807, 0.9054, 0.3833], ["O", 0.5563, 0.3779, 0.3441], ["O", 0.2942, 0.1997, 0.7534], ["O", 0.6974, 0.6852, 0.8147], ["O", 0.5141, 0.7051, 0.7186], ["La", 0.0405, 0.7058, 0.4287], ["O", 0.3034, 0.02, 0.6583], ["O", 0.3266, 0.8667, 0.7443], ["O", 0.5313, 0.4804, 0.2196], ["O", 0.5622, 0.1246, 0.7284], ["O", 0.9023, 0.0313, 0.4755], ["O", 0.2277, 0.7512, 0.6459], ["O", 0.0183, 0.7307, 0.3271], ["O", 0.1672, 0.7858, 0.2268], ["O", 0.9658, 0.4089, 0.6193], ["La", 0.639, 0.531, 0.4348], ["La", 0.7162, 0.6759, 0.7182], ["La", 0.5483, 0.2675, 0.6673], ["O", 0.6413, 0.2431, 0.5778], ["H", 0.9846, 0.7484, 0.2185], ["H", 0.9136, 0.3961, 0.2611], ["H", 0.8229, 0.9336, 0.2591], ["H", 0.2471, 0.818, 0.2019], ["H", 0.428, 0.1827, 0.9136], ["H", 0.6118, 0.8882, 0.9046], ["H", 0.3274, 0.7881, 0.8991], ["H", 0.4399, 0.5064, 0.916]]}, "definitions": "The barrier for holes is the channel's valence edge less the insulator's, and that for electrons is the insulator's conduction edge less the channel's. By our own rule, the glass's valence edge passes over one filled level for every 20 anions, which in oxides usually puts it 0.2 to 0.7 eV under the highest, and with nitrogen can put it further. Its conduction edge passes over up to as many empty levels that are spread over fewer than ten atoms.", "run_times": ["r²SCAN and HSE06 on the channel in our DFT code, 2 runs (3 to 12 atoms): 22 to 28 s each on 16 vCPUs (AMD EPYC, Intel Xeon).", "melt, quench and vibrations of the glass with PET-MAD, 6 runs (91 atoms): 763 to 1,144 s each on 4 vCPUs (Intel Xeon).", "r²SCAN relaxation of the glass in our DFT code, 6 runs (91 atoms): 180 to 575 s each on 16 vCPUs (AMD EPYC, Intel Xeon).", "levels of the glass in our DFT code, once with HSE06 and twice with dielectric-dependent PBE0, 6 runs (91 atoms): 192 to 446 s each on 16 vCPUs (AMD EPYC, Intel Xeon).", "melt and quench of the film with PET-MAD, 16 runs (116 atoms): 871 to 2,004 s each on 4 vCPUs (AMD EPYC, Intel Xeon).", "relaxation of the sheet on the film with PET-MAD and D3, 16 runs (152 atoms): 375 to 626 s each on 4 vCPUs (AMD EPYC).", "r²SCAN+rVV10 relaxation of the stack in our DFT code, 16 runs (152 atoms): 110 to 312 s each on 16 vCPUs (AMD EPYC, Intel Xeon)."]}